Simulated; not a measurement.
{"formula": "YSbS3", "space_group": "P2_1/m", "property": "Seebeck coefficient against doping and temperature", "of": {"carriers": "holes"}, "method": {"name": "Boltzmann equation at a constant relaxation time, on r²SCAN's bands with spin–orbit coupling and without rVV10", "program": "The DFT code and BoltzTraP2 26.3.1", "known_error": "In our tests on 18 doped crystals with gaps under 1 eV in r²SCAN, it missed 76 measured coefficients by 24 μV/K in the median, and nine in ten by under 100."}, "notes": ["BoltzTraP2 interpolated the bands from 410 k-points that symmetry leaves distinct, and misses further points near the edges by about 1 meV.", "Each mass is that of one parabolic band with as many holes and the same conductivity or Seebeck coefficient. Those are of the holes alone, and count the undoped crystal's own among them.", "The values without an axis are for grains of all orientations side by side. In so low a symmetry the axes are the conductivity's principal ones, which are found anew at each doping and temperature.", "While one sign of carrier conducts, the coefficient depends on how the relaxation time changes with energy, and not on its length. The second set of values has scattering in proportion to the density of states, which in doped crystals missed measurements by more, nearly always falling short, and sometimes had the wrong sign.", "Doping only moves the Fermi level in the static crystal's bands, which is crude at 10²¹ per cm³. Phonon drag and polarons are left out, and whether the crystal can be so doped or so heated isn't calculated.", "The remaining notes are on the crystal's structure and ground state.", "Without spin–orbit coupling, a narrow gap in r²SCAN+rVV10 of a compound of Sb, Te, Hg or Tl can be too wide as well as too narrow."], "caution": "Some of these results are doubtful; see the notes after them.", "values": {"net_doping_per_cm3": [1e+18, 1e+19, 1e+20, 1e+21], "seebeck_coefficient_microvolt_per_K": {"300 K": [477, 284, 132, 41], "600 K": [602, 406, 223, 73], "900 K": [476, 465, 275, 104]}, "seebeck_coefficient_with_scattering_by_density_of_states_microvolt_per_K": {"300 K": [409, 216, 49, 45], "600 K": [509, 312, 132, 60], "900 K": [448, 381, 196, 72]}, "seebeck_coefficient_by_axis_microvolt_per_K": {"best conducting": {"300 K": [461, 266, 104, 58], "600 K": [559, 362, 273, 90], "900 K": [401, 503, 310, 113]}, "second": {"300 K": [513, 322, 177, 2], "600 K": [658, 462, 177, 31], "900 K": [588, 420, 228, 79]}, "third": {"300 K": [476, 282, 124, 15], "600 K": [581, 385, 198, 52], "900 K": [517, 441, 251, 96]}}, "conductivity_over_relaxation_time_1e18_per_ohm_m_s": {"300 K": [0.038, 0.38, 3.5, 24], "600 K": [0.032, 0.32, 3.0, 22], "900 K": [0.035, 0.27, 2.6, 21]}, "conductivity_over_relaxation_time_by_axis_1e18_per_ohm_m_s": {"best conducting": {"300 K": [0.063, 0.62, 5.0, 47], "600 K": [0.041, 0.41, 4.0, 45], "900 K": [0.057, 0.41, 4.1, 41]}, "second": {"300 K": [0.03, 0.31, 3.5, 16], "600 K": [0.038, 0.38, 3.5, 14], "900 K": [0.032, 0.28, 2.5, 13]}, "third": {"300 K": [0.021, 0.21, 1.9, 8.1], "600 K": [0.016, 0.16, 1.5, 7.5], "900 K": [0.015, 0.12, 1.1, 7.2]}}, "undoped_seebeck_coefficient_microvolt_per_K": {"600 K": -31, "900 K": -64}, "undoped_seebeck_coefficient_with_scattering_by_density_of_states_microvolt_per_K": {"600 K": 302, "900 K": 26}, "undoped_seebeck_coefficient_by_axis_microvolt_per_K": {"best conducting": {"600 K": -397, "900 K": -251}, "second": {"600 K": 779, "900 K": 468}, "third": {"600 K": 273, "900 K": 222}}, "undoped_conductivity_over_relaxation_time_1e18_per_ohm_m_s": {"600 K": 0.00051, "900 K": 0.022}, "undoped_conductivity_over_relaxation_time_by_axis_1e18_per_ohm_m_s": {"best conducting": {"600 K": 0.00097, "900 K": 0.047}, "second": {"600 K": 0.00036, "900 K": 0.012}, "third": {"600 K": 0.00021, "900 K": 0.0079}}, "undoped_carriers_of_each_sign_per_cm3": {"600 K": 8000000000000000.0, "900 K": 3.8e+17}, "fermi_level_below_the_valence_band_top_eV": {"300 K": [-0.08, -0.01, 0.08, 0.24], "600 K": [-0.22, -0.1, 0.03, 0.24], "900 K": [-0.39, -0.22, -0.03, 0.22]}, "conductivity_mass_in_electron_masses": {"300 K": [0.74, 0.75, 0.81, 1.2], "600 K": [0.89, 0.89, 0.94, 1.3], "900 K": [1.0, 1.0, 1.1, 1.4]}, "seebeck_mass_in_electron_masses": {"300 K": [0.88, 0.9, 1.1, 1.4], "600 K": [1.2, 1.2, 1.3, 1.3], "900 K": [1.3, 1.3, 1.3, 1.3]}, "highest_power_factor_over_relaxation_time_1e10_W_per_m_K2_s": {"300 K": 7.7, "600 K": 18, "900 K": 27}, "doping_at_that_power_factor_per_cm3": {"300 K": 3e+20, "600 K": 3e+20, "900 K": 4e+20}, "seebeck_coefficient_at_that_power_factor_microvolt_per_K": {"300 K": 87, "600 K": 144, "900 K": 166}, "with_a_coefficient_of_at_least_100_microvolt_per_K": {"highest_power_factor_over_relaxation_time_1e10_W_per_m_K2_s": {"300 K": 7.4}, "doping_at_that_power_factor_per_cm3": {"300 K": 2e+20}, "seebeck_coefficient_at_that_power_factor_microvolt_per_K": {"300 K": 100}}, "gap_of_these_bands_eV": 0.99}, "structure": {"cell": {"a": 7.529, "b": 3.992, "c": 7.664, "beta": 94.54}, "sites": [["Y", "2e", 0.0853, 0.25, 0.241], ["Sb", "2e", 0.4096, 0.25, 0.8234], ["S", "2e", 0.1298, 0.25, 0.6258], ["S", "2e", 0.462, 0.25, 0.3345], ["S", "2e", 0.8115, 0.25, 0.9727]], "relaxed_in": "r²SCAN+rVV10", "starting_structure": "a calculated one from the Alexandria database"}, "ground_state": {"method": "r²SCAN+rVV10", "program": "dft", "energy_above_hull_meV_per_atom": 32, "magnetic_order": "none"}, "notes_on_the_results": {"notes": ["The undoped crystal's own electrons and holes change the coefficient by 10 μV/K or more up to 10¹⁸ per cm³ at 900 K, and the second set's often at heavier doping and lower temperature too. Those values hang on the gap, and on giving electrons and holes the same relaxation time. r²SCAN usually makes a gap too narrow. HSE06 gives these bands a gap of 1.36 eV.", "The bands have a gap of 0.99 eV, against a gap of 1.01 eV without spin–orbit coupling.", "Within 0.3 eV of their top, the valence bands have maxima at the zone-boundary point k = (0.5, 0, 0) (one valley) and at the zone-boundary point k = (0, 0, 0.5) (one valley, 0.10 eV lower). Here k is in the reciprocal axes of the conventional cell. Valleys with a barrier of under 15 meV between them count as one.", "The undoped values hang on the gap, and the coefficient above all on the assumption that electrons and holes have the same relaxation time. At 600 and 900 K the two sets disagree even in its sign, so the bands alone don't settle it. At 600 K they hold only for a perfect crystal, since a real one's defects can outnumber so few carriers. At 300 K the gap is too wide for the sums to give them.", "The highest power factor is sought among the dopings of 10¹⁷ to 10²¹ per cm³ that give the coefficient the carriers' own sign, and leave the Fermi level within 0.5 eV of the gap. At 300 K its coefficient is under 100 μV/K in size, so the carriers' own conduction of heat would leave a poor thermoelectric.", "The remaining notes are on the crystal's structure and ground state.", "The crystal's relaxation moved far from the starting structure.", "The crystal's strongest bonds, judged by their lengths, formed layers before its relaxation, and now form a three-dimensional network."]}, "run_times": {"this_property": ["r²SCAN single point, 2 runs (10 atoms): 9 s (40 k-points) and 15 s (168 k-points) on 4 vCPUs (AMD EPYC).", "r²SCAN single point with band energies (10 atoms, 40 k-points, bands at 93 k-points): 6 s on 16 vCPUs (AMD EPYC).", "r²SCAN single point with band energies (10 atoms, 40 k-points, bands at 11 k-points): 7 s on 4 vCPUs (AMD EPYC).", "r²SCAN+SOC single point with band energies, 3 runs (10 atoms, 40 k-points): from 13 s (bands at 52 k-points) to 33 s (bands at 126 k-points) on 16 vCPUs (Intel Xeon), summing to 75 s.", "BoltzTraP2, band interpolation and Boltzmann transport (10 atoms, 8 bands, 410 irreducible k-points): 4 s on 4 vCPUs (AMD EPYC).", "BoltzTraP2, band interpolation and search for valleys (10 atoms, 8 bands, 410 irreducible k-points): 3 s on 4 vCPUs (AMD EPYC).", "Together these used 24 vCPU-minutes."]}}